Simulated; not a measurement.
{"formula": "Zn3InAlO6", "space_group": "R3m", "property": "Seebeck coefficient against doping and temperature", "of": {"carriers": "holes"}, "method": {"name": "Boltzmann equation at a constant relaxation time, on HSE06's bands with spin–orbit coupling, as our own script fitted them to its levels and r²SCAN's", "program": "The DFT code and BoltzTraP2 26.3.1", "known_error": "In our only tests with gaps over 1 eV in r²SCAN, on three oxides and TiCoSb, whose gaps reach 2.2 eV, it fell short of all 14 measured coefficients, typically by a third. Our checks add no k-points between the lines that a note describes, so a value can occasionally be off by several times what they show, above all where many bands cross near an edge, as in a supercell."}, "notes": ["Each mass is that of one parabolic band with as many holes and the same conductivity or Seebeck coefficient.", "While one sign of carrier conducts, the coefficient depends on how the relaxation time changes with energy, and not on its length. The second set of values has scattering in proportion to the density of states, which in doped crystals missed measurements by more, nearly always falling short, and sometimes had the wrong sign.", "Doping only moves the Fermi level in the static crystal's bands, which is crude at 10²¹ per cm³. Phonon drag and polarons are left out, and whether the crystal can be so doped or so heated isn't calculated.", "The remaining notes are on the crystal's structure and ground state.", "The gap of an oxide of Zn, Cd, In or tetravalent Sn in r²SCAN is often half the real one."], "caution": "Some of these results are doubtful; see the notes after them.", "values": {"net_doping_per_cm3": [1e+18, 1e+19, 1e+20, 1e+21], "seebeck_coefficient_microvolt_per_K": {"300 K": [638, 439, 242, 57], "600 K": [698, 500, 302, 114], "900 K": [755, 557, 360, 177]}, "seebeck_coefficient_with_scattering_by_density_of_states_microvolt_per_K": {"300 K": [619, 421, 227, 43], "600 K": [674, 476, 277, 73], "900 K": [706, 508, 309, 109]}, "seebeck_coefficient_by_axis_microvolt_per_K": {"a": {"300 K": [638, 439, 242, 57], "600 K": [698, 499, 301, 111], "900 K": [750, 552, 355, 171]}, "c": {"300 K": [null, null, null, null], "600 K": [null, null, null, null], "900 K": [1051, 853, 653, 437]}}, "conductivity_over_relaxation_time_1e18_per_ohm_m_s": {"300 K": [0.012, 0.12, 1.2, 11], "600 K": [0.01, 0.1, 1.0, 9.0], "900 K": [0.0087, 0.087, 0.86, 7.5]}, "conductivity_over_relaxation_time_by_axis_1e18_per_ohm_m_s": {"a": {"300 K": [0.017, 0.17, 1.7, 16], "600 K": [0.016, 0.16, 1.5, 13], "900 K": [0.013, 0.13, 1.3, 11]}, "c": {"300 K": [null, null, null, null], "600 K": [null, null, null, null], "900 K": [0.00039, 0.004, 0.041, 0.57]}}, "fermi_level_below_the_valence_band_top_eV": {"300 K": [-0.13, -0.07, -0.01, 0.12], "600 K": [-0.31, -0.19, -0.07, 0.1], "900 K": [-0.52, -0.34, -0.15, 0.05]}, "conductivity_mass_in_electron_masses": {"300 K": [2.4, 2.4, 2.4, 2.7], "600 K": [2.7, 2.7, 2.7, 3.1], "900 K": [3.2, 3.2, 3.3, 3.7]}, "seebeck_mass_in_electron_masses": {"300 K": [3.1, 3.0, 2.9, 1.9], "600 K": [2.4, 2.4, 2.4, 2.1], "900 K": [2.5, 2.5, 2.5, 2.6]}, "highest_power_factor_over_relaxation_time_1e10_W_per_m_K2_s": {"300 K": 7.8, "600 K": 14, "900 K": 24}, "doping_at_that_power_factor_per_cm3": {"300 K": 2e+20, "600 K": 4e+20, "900 K": 1e+21}, "seebeck_coefficient_at_that_power_factor_microvolt_per_K": {"300 K": 170, "600 K": 175, "900 K": 177}, "gap_of_these_bands_eV": 3.1}, "structure": {"cell": {"a": 3.249, "c": 41.285}, "sites": [["Zn", "3a", 0, 0, 0], ["Zn", "3a", 0, 0, 0.1222], ["Zn", "3a", 0, 0, 0.5184], ["In", "3a", 0, 0, 0.2592], ["Al", "3a", 0, 0, 0.3944], ["O", "3a", 0, 0, 0.0612], ["O", "3a", 0, 0, 0.1699], ["O", "3a", 0, 0, 0.349], ["O", "3a", 0, 0, 0.44], ["O", "3a", 0, 0, 0.5659], ["O", "3a", 0, 0, 0.9527]], "relaxed_in": "r²SCAN", "starting_structure": "a calculated one, made by putting other elements into a structure from the Materials Project or the Crystallography Open Database and relaxing it with the learned potential PET-OMat"}, "ground_state": {"method": "r²SCAN", "program": "dft", "energy_above_hull_meV_per_atom": 33, "magnetic_order": "none"}, "notes_on_the_results": {"notes": ["The bands are r²SCAN's, corrected by a fit to HSE06's own levels at 53 k-points. Near the edges the fit misses a point that is left out of it by about 3 meV, on average.", "The bands have a gap of 3.10 eV, against a gap of 1.85 eV in r²SCAN with spin–orbit coupling.", "The sums count the calculated bands' states within 1.2 eV of the band edges, with BoltzTraP2's limit on the Fermi function's argument (fd._FD_XMAX) set to 60. For the second set, our script finds the mean squared velocity at each energy in bins of 0.005 meV, on up to eight randomly shifted k-meshes.", "BoltzTraP2 interpolated the bands from 798 k-points that symmetry leaves distinct, and misses further points near the edges by about 1 meV. The crystal's lattice planes lie up to 13.8 Å apart, so each k-point near a band edge was put on a line of 16 across the zone, at right angles to those planes. As a check, the sums were repeated with lines of half as many, and with a Fourier series that is smoother from one line to the next, each time with other random shifts. That changes the given tables of Seebeck coefficients and conductivities by 5% or less, with a coefficient's size taken as at least 86 μV/K and at most 500. Any that it changes by over 5%, or doesn't give, is null, as is an axis's coefficient wherever its conductivity is. So is any mass or power factor that rests on one, or itself changes by over 10%, or whose best doping isn't settled. The values along an axis are null wherever it conducts under 2% as well as the best, since the fit's errors of a few meV can exceed the bands' own dispersion along it.", "The values without an axis are for grains of all orientations side by side. It can conduct under 5% as well along c as it does at best, so the coefficient there is of little use.", "The highest power factor is sought among the dopings of 10¹⁷ to 10²¹ per cm³ that give the coefficient the carriers' own sign, and leave the Fermi level within 0.5 eV of the gap. At 900 K it is still rising at one of those limits."]}, "run_times": {"this_property": ["r²SCAN+SOC single point with band energies, 3 runs (11 atoms, 100 k-points): from 11 s (bands at 40 k-points) to 11 s (bands at 18 k-points) on 16 vCPUs (AMD EPYC), summing to 33 s.", "r²SCAN+SOC single point with band energies, 2 runs (11 atoms, 100 k-points): 17 s (bands at 5 k-points) and 19 s (bands at 9 k-points) on 4 vCPUs (AMD EPYC).", "Gaussian-process model of a hybrid's correction to the bands, 3 runs: 1 to 3 s each on 4 vCPUs (Intel Xeon), summing to 6 s.", "HSE06+SOC single point with band energies, 2 runs (11 atoms, 25 k-points, light settings): 1.8 min (bands at 20 k-points) and 2.7 min (bands at 28 k-points) on 16 vCPUs (AMD EPYC).", "r²SCAN+SOC single point with band energies, 5 runs (11 atoms, 100 k-points): from 20 s to 49 s (both of those: bands at 144 k-points) on 16 vCPUs (Intel Xeon), summing to 2.5 min.", "BoltzTraP2, band interpolation and Boltzmann transport, 3 runs (11 atoms, 22 bands): from 38 s (406 irreducible k-points) to 80 s (798 irreducible k-points) on 4 vCPUs (AMD EPYC), summing to 3.2 min.", "Together these used 2.3 vCPU-hours."]}}